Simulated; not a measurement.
{"formula": "SrYMg2", "space_group": "P4/mmm", "property": "electric field gradients and quadrupole couplings", "method": {"name": "r²SCAN", "program": "dft", "known_error": "In our tests on 74 crystals, none a known magnet or with a U, 83 quadrupole couplings lay typically 10% from the measured ones, but small ones can be far off, and in four salts with nearly degenerate d orbitals Fe's Mössbauer splittings were mostly 1.6 to 3 times too large."}, "notes": ["The gradients are for atoms at rest. Vzz is the tensor's principal value of largest size. A coupling is the size of eQVzz/h, for the isotope's tabulated quadrupole moment Q (Stone, IAEA, INDC(NDS)-0833, 2021).", "The gradients are those of the magnetic state, whose order, uneven filling of the orbitals or slight distortion can give a site a gradient or an asymmetry that the structure's symmetry forbids. Where it makes a site's atoms differ, the largest is given. An NQR line leaves out the hyperfine field of that order, which would split it."], "caution": "Some of these results are doubtful; see the notes after them.", "structure": {"cell": {"a": 3.982, "c": 8.055}, "sites": [["Sr", "1a", 0, 0, 0], ["Y", "1b", 0, 0, 0.5], ["Mg", "2h", 0.5, 0.5, 0.2844]], "relaxed_in": "r²SCAN", "starting_structure": "a calculated one from the Alexandria database"}, "values": {"sites": {"Sr": {"Vzz_1e21_V_per_m2": -2.98, "asymmetry": 0.0, "isotope": "87Sr", "quadrupole_coupling_size_MHz": 21.9, "highest_NQR_line_MHz": 3.66}, "Y": {"Vzz_1e21_V_per_m2": 4.86, "asymmetry": 0.0}, "Mg": {"Vzz_1e21_V_per_m2": 0.0}}}, "ground_state": {"method": "r²SCAN", "program": "dft", "energy_above_hull_meV_per_atom": 35, "magnetic_order": "ferromagnetic", "kind_of_order_is_decided_in_this_method": false}, "notes_on_the_results": {"notes": ["At Mg, Vzz is under 0.005 in size, and is counted as zero.", "At Sr and Y, a coarser mesh of k-points may change the gradient by up to a quarter, or by 0.04 × 10²¹ V/m² where it is small.", "The remaining notes are on the crystal's structure and ground state.", "The magnetic order is undecided, since a rougher run with opposed spins, which are slight within the atomic spheres, ended near or below parallel spins and wasn't followed up. DFT often gives a metal weak moments that the real one lacks, so this one's may not be real."]}, "run_times": {"this_property": ["r²SCAN single point with electric field gradients, 2 runs (4 atoms, spin-polarised): 31 s (3,150 k-points) and 68 s (7,938 k-points) on 16 vCPUs (AMD EPYC)."]}}